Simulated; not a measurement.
{"formula": "C18H9BBrF2N3", "space_group": "P-1", "property": "electric field gradients and quadrupole couplings", "method": {"name": "r²SCAN+rVV10", "program": "dft", "known_error": "In our tests on 74 crystals, 83 quadrupole couplings of various elements lay typically 10% from the measured ones, and within 25% four times in five, though small ones can be far off."}, "notes": ["The gradients are for atoms at rest. Vzz is the tensor's principal value of largest size. A coupling is the size of eQVzz/h, for the isotope's tabulated quadrupole moment Q (Stone, IAEA, INDC(NDS)-0833, 2021). A site's number counts its element's sites in the structure's order.", "Our tests had no ²H, and no ¹⁴N in a molecule. Where water or a CH₃, NH₃ or NH₄ group turns, a measured coupling is an average, and can be far smaller."], "caution": "Some of these results are doubtful; see the notes after them.", "values": {"sites": {"C1": {"Vzz_1e21_V_per_m2": 2.65, "asymmetry": 0.05}, "C2": {"Vzz_1e21_V_per_m2": 2.25, "asymmetry": 0.01}, "C3": {"Vzz_1e21_V_per_m2": 2.41, "asymmetry": 0.33}, "C4": {"Vzz_1e21_V_per_m2": -2.47, "asymmetry": 0.89}, "C5": {"Vzz_1e21_V_per_m2": 3.1, "asymmetry": 0.21}, "C6": {"Vzz_1e21_V_per_m2": -2.64, "asymmetry": 0.69}, "C7": {"Vzz_1e21_V_per_m2": 2.02, "asymmetry": 0.9}, "C8": {"Vzz_1e21_V_per_m2": -3.47, "asymmetry": 0.77}, "C9": {"Vzz_1e21_V_per_m2": 4.01, "asymmetry": 0.03}, "C10": {"Vzz_1e21_V_per_m2": 1.4, "asymmetry": 0.63}, "C11": {"Vzz_1e21_V_per_m2": -2.92, "asymmetry": 0.16}, "C12": {"Vzz_1e21_V_per_m2": 2.63, "asymmetry": 0.37}, "C13": {"Vzz_1e21_V_per_m2": 3.13, "asymmetry": 0.14}, "C14": {"Vzz_1e21_V_per_m2": -2.98, "asymmetry": 0.95}, "C15": {"Vzz_1e21_V_per_m2": 3.54, "asymmetry": 0.16}, "C16": {"Vzz_1e21_V_per_m2": 2.42, "asymmetry": 0.24}, "C17": {"Vzz_1e21_V_per_m2": -3.47, "asymmetry": 0.09}, "C18": {"Vzz_1e21_V_per_m2": 2.5, "asymmetry": 0.18}, "H1": {"Vzz_1e21_V_per_m2": 2.88, "asymmetry": 0.06, "isotope": "2H", "quadrupole_coupling_size_MHz": 0.199, "highest_NQR_line_MHz": 0.152}, "H2": {"Vzz_1e21_V_per_m2": 2.88, "asymmetry": 0.06, "isotope": "2H", "quadrupole_coupling_size_MHz": 0.199, "highest_NQR_line_MHz": 0.153}, "H3": {"Vzz_1e21_V_per_m2": 2.83, "asymmetry": 0.05, "isotope": "2H", "quadrupole_coupling_size_MHz": 0.196, "highest_NQR_line_MHz": 0.149}, "H4": {"Vzz_1e21_V_per_m2": 2.73, "asymmetry": 0.07, "isotope": "2H", "quadrupole_coupling_size_MHz": 0.188, "highest_NQR_line_MHz": 0.145}, "H5": {"Vzz_1e21_V_per_m2": 2.81, "asymmetry": 0.09, "isotope": "2H", "quadrupole_coupling_size_MHz": 0.194, "highest_NQR_line_MHz": 0.15}, "H6": {"Vzz_1e21_V_per_m2": 2.91, "asymmetry": 0.05, "isotope": "2H", "quadrupole_coupling_size_MHz": 0.201, "highest_NQR_line_MHz": 0.154}, "H7": {"Vzz_1e21_V_per_m2": 2.84, "asymmetry": 0.04, "isotope": "2H", "quadrupole_coupling_size_MHz": 0.197, "highest_NQR_line_MHz": 0.15}, "H8": {"Vzz_1e21_V_per_m2": 2.91, "asymmetry": 0.05, "isotope": "2H", "quadrupole_coupling_size_MHz": 0.201, "highest_NQR_line_MHz": 0.154}, "H9": {"Vzz_1e21_V_per_m2": 2.93, "asymmetry": 0.06, "isotope": "2H", "quadrupole_coupling_size_MHz": 0.203, "highest_NQR_line_MHz": 0.155}, "B": {"Vzz_1e21_V_per_m2": -0.35, "asymmetry": 0.3, "isotope": "11B", "quadrupole_coupling_size_MHz": 0.341, "highest_NQR_line_MHz": 0.173}, "N1": {"Vzz_1e21_V_per_m2": 3.51, "asymmetry": 0.48, "isotope": "14N", "quadrupole_coupling_size_MHz": 1.73, "highest_NQR_line_MHz": 1.51}, "N2": {"Vzz_1e21_V_per_m2": 5.27, "asymmetry": 0.81, "isotope": "14N", "quadrupole_coupling_size_MHz": 2.6, "highest_NQR_line_MHz": 2.48}, "N3": {"Vzz_1e21_V_per_m2": -7.51, "asymmetry": 0.45, "isotope": "14N", "quadrupole_coupling_size_MHz": 3.71, "highest_NQR_line_MHz": 3.2}, "Br": {"Vzz_1e21_V_per_m2": 73.6, "asymmetry": 0.08, "Vzz_axis": "towards a neighbouring C", "isotope": "79Br", "quadrupole_coupling_size_MHz": 549, "highest_NQR_line_MHz": 275}, "F1": {"Vzz_1e21_V_per_m2": 14.6, "asymmetry": 0.06}, "F2": {"Vzz_1e21_V_per_m2": 14.9, "asymmetry": 0.1}}}, "structure": {"cell": {"a": 9.139, "b": 9.252, "c": 9.836, "alpha": 86.5, "beta": 72.33, "gamma": 63.81}, "sites": [["C", "2i", 0.0342, 0.1534, 0.4049], ["C", "2i", 0.0484, 0.6418, 0.893], ["C", "2i", 0.071, 0.5409, 0.7807], ["C", "2i", 0.0685, 0.1731, 0.9168], ["C", "2i", 0.0809, 0.4516, 0.2341], ["C", "2i", 0.1071, 0.9843, 0.7282], ["C", "2i", 0.1108, 0.2519, 0.0132], ["C", "2i", 0.1344, 0.028, 0.3003], ["C", "2i", 0.1436, 0.7885, 0.5547], ["C", "2i", 0.1748, 0.0558, 0.8032], ["C", "2i", 0.1809, 0.6532, 0.9274], ["C", "2i", 0.2136, 0.8566, 0.6212], ["C", "2i", 0.2389, 0.3469, 0.1423], ["C", "2i", 0.2447, 0.4486, 0.6981], ["C", "2i", 0.2584, 0.2442, 0.0312], ["C", "2i", 0.3486, 0.5576, 0.8492], ["C", "2i", 0.3533, 0.0024, 0.7625], ["C", "2i", 0.377, 0.4554, 0.7331], ["H", "2i", 0.075, 0.5272, 0.3175], ["H", "2i", 0.0945, 0.2038, 0.4538], ["H", "2i", 0.2251, 0.6906, 0.4713], ["H", "2i", 0.2728, 0.978, 0.2648], ["H", "2i", 0.351, 0.8132, 0.5928], ["H", "2i", 0.3538, 0.3416, 0.1568], ["H", "2i", 0.3858, 0.1642, 0.9641], ["H", "2i", 0.457, 0.5572, 0.8726], ["H", "2i", 0.508, 0.3803, 0.6698], ["B", "2i", 0.2, 0.8033, 0.1316], ["N", "2i", 0.0664, 0.9595, 0.2357], ["N", "2i", 0.1056, 0.7681, 0.0445], ["N", "2i", 0.5002, 0.9601, 0.7265], ["Br", "2i", 0.2968, 0.3193, 0.5317], ["F", "2i", 0.2601, 0.6772, 0.217], ["F", "2i", 0.3356, 0.829, 0.0446]], "relaxed_in": "r²SCAN+rVV10", "starting_structure": "a measured one from the Crystallography Open Database"}, "ground_state": {"method": "r²SCAN+rVV10", "program": "dft", "energy_above_hull_meV_per_atom": 266, "magnetic_order": "none"}, "notes_on_the_results": {"notes": ["By Löwdin's projections, Br's p orbital along the axis of Vzz holds 1.19 electrons, and the two across it 1.94 each on average. These counts move charge from anions to cations, so they compare only between sites with like neighbours, and to about 0.03 electron. In our tests such counts followed large changes of a gradient, but not always those of about 10%.", "Where the asymmetry is near 1, Vzz's sign and axis say little.", "The remaining notes are on the crystal's structure and ground state.", "Its volume ends 5% smaller than in the measured structure from which it began. The calculation leaves out thermal and zero-point expansion.", "In our tests on crystals of molecules, so narrow a gap in r²SCAN+rVV10 was typically 25 to 40% narrower than HSE06's, which may itself be too narrow."]}, "run_times": {"this_property": ["r²SCAN+rVV10 single point with electric field gradients (68 atoms, 60 k-points): 48 s on 16 vCPUs (Intel Xeon).", "r²SCAN+rVV10 single point (68 atoms, 60 k-points): 68 s on 16 vCPUs (Intel Xeon).", "Together these used 31 vCPU-minutes."]}}